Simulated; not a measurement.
{"material": "amorphous SiO₂/largely crystalline HfO₂ with an oxide layer of Mo, at 3.6×10¹⁴ cations/cm²", "family": "thinner and thicker dipole layers between amorphous silica and largely crystalline hafnia", "design": {"dopant": "Mo", "codopant": null, "share": 50, "cations": 4}, "added_cations_1e14_per_cm2": {"Mo": 3.63}, "method": "Learned potentials made this structure. NEP89 quenched the two films, and PET-MAD relaxed them, and then, with every mass set to 25 u, melted the middle of the stack at 5000 K, held it at 3200 K for 4.5 ps, cooled it to 1400 K in 9 ps and then to 100 K, and relaxed it. r²SCAN at 500 eV (PAW, Γ point, dipole correction) then relaxed it for up to 12 steps, towards 0.12 eV/Å. Atoms tagged 0 stayed where the potentials put them, and those tagged 2 moved as one body. The undoped stacks' and crystalline oxides' values were calculated beforehand in the DFT code, with the same PAW files. A threshold shift is the vacuum step of a blank, which is the same stack with a layer of HfO₂, less this stack's. The blank's layer has as many cations as this one. What HSE06 adds to the blank is taken from a blank with eight. No cell was tested for whether bonds still join the silica to the hafnia.", "check_against_measurements": "At this dose the method failed its check. With La, Al and Y, mean shifts from the blank were 0.165 V off, where predicting no shift gives 0.166, though the three came out in the measured order. From the stack with no layer, which wasn't the check's zero, they were 0.05 V off. The measured values were interpolated or scaled from other doses, and the other elements and quantities are unchecked at this one. No measured shift was compared for Mo.", "limits": "There is no silicon channel, gate metal or fixed charge, and the layer was put at the interface by hand. The potentials have no explicit long-range electrostatics. PET-MAD's energies favour large dipoles more than r²SCAN's do, so it probably exaggerates differences between layers. The slab's free faces can set its gap. The melt's height is fixed by an assumed volume for each oxide, which the added thickness mostly repeats.", "note": "This is one small glass. Its step scatters from glass to glass by 0.6 to 1.2 V, depending on the layer, so only the mean of many is a prediction. A state's shares are as the DFT code divides it among the atoms, and another division would give other shares.", "zero_of_the_shifts": "The blank only adds HfO₂ to HfO₂, which should shift nothing, yet its vacuum step lies 0.21 ± 0.05 V from that of the stack with no layer, for an unknown cause. So the zero of these shifts is unsure by about that much, and those from the blank were mostly more negative than the measured ones. This layer's mean shift is negative from the blank and positive from the stack with no layer, so the calculation doesn't show which way it moves a threshold.", "r2SCAN": {"vacuum_step_hafnia_less_silica_eV": -0.03, "slab_gap_eV": 2.905, "highest_filled_state_shares": {"Si": 0.0, "O": 0.95, "Hf": 0.04, "Mo": 0.0}, "lowest_empty_state_shares": {"Si": 0.01, "O": 0.4, "Hf": 0.02, "Mo": 0.57}, "threshold_shift_V": -0.469, "largest_force_left_eV_per_angstrom": 0.094, "dopants": {"Mo": {"effective_coordination_number": 3.74, "oxygen_bond_angstrom": 1.769, "share_of_its_oxygens_on_Si": 0.12, "share_of_its_oxygens_on_Hf": 0.62}}, "Si_O_Si_bridges": 43, "oxygens_on_one_Si": 10, "O_O_bonds": 0}, "structure_from_the_learned_potentials": {"cell_angstrom": [10.5, 10.5, 30.0], "elements": "Si O O Si Si Si Si O O Si Si O Si O O O O O O Si O O Si O O O O Si O Si O Si O O O O O O Si O O O Si O Si O Si Si O Si O Si Si O O Si O O O O O O O Si O Si O O O O O O O O O O Hf O O O O O O Hf Hf O Hf Hf Hf Hf O Hf O O Hf Hf Hf O O O O O O Hf Hf O O O O O O O Hf O O Hf O O O O O Hf O Hf O O O O O O O Hf O Hf O Hf Hf O O O Hf O Hf Hf O O O Mo O O O O O Mo O Mo Mo O O O", "tags": "1110011111001010100011011001101010001010101110000111001010011011011101011112112112111111121112112111212211211121221112212111221212211211211122111111111111111111", "positions_angstrom": [[5.576, 3.722, 14.178], [3.376, 5.594, 10.124], [3.504, 6.07, 12.666], [3.596, 3.694, 6.856], [5.059, 10.08, 8.676], [4.431, 5.946, 11.327], [10.306, 5.056, 13.823], [7.516, 8.986, 11.338], [0.745, 10.411, 14.215], [8.858, 7.037, 15.686], [6.963, 6.134, 8.443], [6.933, 4.547, 8.734], [9.119, 9.438, 11.079], [4.485, 0.013, 5.465], [6.586, 4.7, 13.421], [4.47, 0.942, 7.979], [2.807, 0.618, 11.99], [0.477, 1.61, 8.123], [4.698, 9.013, 7.528], [1.615, 8.083, 7.314], [1.269, 4.455, 14.159], [1.583, 7.206, 11.237], [4.222, 6.594, 6.808], [10.314, 5.868, 9.594], [8.006, 3.827, 11.07], [10.227, 4.294, 7.465], [6.672, 10.283, 8.842], [2.43, 7.349, 12.597], [5.144, 10.349, 12.839], [5.058, 1.201, 6.462], [9.716, 7.967, 10.85], [3.952, 9.093, 6.064], [9.74, 10.362, 9.876], [4.401, 7.62, 5.528], [2.312, 8.982, 6.105], [0.42, 6.954, 7.242], [5.402, 4.673, 11.28], [8.428, 6.353, 7.74], [3.005, 4.059, 9.66], [5.656, 6.439, 7.551], [9.526, 10.17, 12.412], [4.059, 3.789, 8.403], [3.971, 9.979, 11.749], [3.447, 3.05, 10.873], [7.262, 3.266, 9.715], [4.502, 2.638, 6.012], [7.608, 0.792, 7.943], [0.862, 3.185, 7.94], [8.03, 2.126, 8.814], [6.988, 7.463, 11.17], [4.268, 4.442, 14.768], [0.082, 6.643, 10.993], [9.959, 5.845, 7.981], [2.048, 3.235, 6.839], [9.074, 8.175, 14.585], [10.395, 0.1, 8.376], [7.036, 7.19, 9.604], [1.39, 3.783, 9.366], [3.802, 5.15, 6.207], [4.418, 9.887, 10.185], [1.826, 7.172, 14.054], [8.996, 0.065, 7.514], [8.977, 4.125, 13.502], [4.977, 3.097, 11.411], [0.916, 9.347, 8.115], [7.86, 4.735, 12.427], [5.986, 2.419, 10.347], [3.276, 8.679, 12.361], [6.688, 1.162, 6.627], [10.355, 5.77, 12.34], [2.917, 7.122, 7.723], [7.807, 6.311, 11.976], [7.554, 9.841, 18.518], [1.492, 3.679, 19.883], [6.942, 6.632, 18.693], [6.812, 0.286, 24.535], [5.826, 6.435, 17.013], [4.145, 9.195, 15.369], [8.742, 6.063, 22.895], [6.614, 8.38, 20.567], [1.503, 8.541, 16.254], [10.006, 4.022, 22.153], [4.981, 8.136, 18.399], [8.373, 2.41, 15.617], [2.695, 5.596, 15.0], [5.1, 2.673, 12.978], [1.546, 2.744, 16.42], [2.964, 1.213, 18.987], [0.319, 2.418, 21.159], [5.34, 5.863, 23.404], [9.218, 7.584, 17.185], [5.624, 2.291, 21.58], [3.86, 7.618, 21.199], [3.653, 9.454, 23.363], [9.358, 0.676, 18.19], [10.375, 5.95, 21.514], [7.679, 7.641, 22.188], [3.941, 2.451, 20.436], [0.973, 1.446, 17.838], [3.907, 10.348, 20.504], [6.724, 4.864, 24.378], [2.434, 1.956, 14.747], [0.444, 7.564, 22.659], [5.572, 9.905, 23.344], [5.61, 9.798, 19.462], [9.19, 7.647, 20.781], [7.486, 2.729, 22.445], [6.279, 6.073, 21.618], [8.567, 4.9, 20.325], [3.715, 5.286, 19.747], [2.064, 2.526, 22.279], [9.903, 9.716, 19.516], [2.816, 0.598, 22.107], [6.138, 7.933, 23.515], [0.308, 6.119, 19.542], [5.164, 6.719, 20.083], [3.872, 6.838, 16.271], [6.458, 0.318, 21.727], [4.698, 4.15, 22.381], [6.894, 9.466, 15.038], [3.586, 6.594, 23.906], [2.992, 4.092, 21.37], [5.216, 1.034, 18.6], [8.431, 8.066, 18.911], [8.621, 9.32, 22.806], [9.965, 0.854, 22.25], [7.691, 2.01, 17.541], [8.977, 2.45, 24.484], [2.406, 7.382, 18.461], [1.913, 5.689, 21.872], [4.533, 1.34, 22.931], [9.107, 10.098, 14.347], [9.361, 2.3, 19.595], [8.254, 0.979, 23.365], [8.46, 4.477, 17.644], [10.253, 9.381, 21.581], [8.379, 4.106, 23.58], [1.893, 4.789, 16.809], [1.515, 0.895, 20.416], [3.429, 2.559, 17.487], [2.536, 7.722, 22.662], [1.531, 9.653, 22.411], [5.518, 2.635, 17.388], [1.898, 5.402, 18.761], [9.318, 0.46, 16.238], [3.123, 10.049, 17.819], [6.433, 3.218, 19.583], [8.142, 3.726, 19.145], [7.965, 1.249, 14.139], [7.291, 6.547, 15.742], [9.859, 5.864, 15.16], [5.225, 1.125, 15.768], [10.21, 3.007, 15.849], [2.934, 8.413, 17.111], [6.43, 3.22, 15.476], [5.384, 10.233, 14.72], [1.625, 1.154, 13.34], [5.372, 7.265, 11.425], [0.534, 2.206, 12.635], [5.411, 4.641, 17.505]]}, "structure_after_r2SCAN": {"cell_angstrom": [10.5, 10.5, 30.0], "elements": "Si O O Si Si Si Si O O Si Si O Si O O O O O O Si O O Si O O O O Si O Si O Si O O O O O O Si O O O Si O Si O Si Si O Si O Si Si O O Si O O O O O O O Si O Si O O O O O O O O O O Hf O O O O O O Hf Hf O Hf Hf Hf Hf O Hf O O Hf Hf Hf O O O O O O Hf Hf O O O O O O O Hf O O Hf O O O O O Hf O Hf O O O O O O O Hf O Hf O Hf Hf O O O Hf O Hf Hf O O O Mo O O O O O Mo O Mo Mo O O O", "tags": "1110011111001010100011011001101010001010101110000111001010011011011101011112112112111111121112112111212211211121221112212111221212211211211122111111111111111111", "positions_angstrom": [[5.587, 3.851, 14.111], [3.33, 5.615, 10.094], [3.455, 6.176, 12.605], [3.596, 3.694, 6.856], [5.059, 10.08, 8.676], [4.393, 5.989, 11.28], [10.371, 5.149, 13.736], [7.448, 9.026, 11.281], [0.654, 10.516, 13.94], [8.931, 7.227, 15.459], [6.963, 6.134, 8.443], [6.933, 4.547, 8.734], [9.028, 9.544, 11.061], [4.485, 0.013, 5.465], [6.603, 4.791, 13.323], [4.47, 0.942, 7.979], [2.787, 0.669, 11.838], [0.477, 1.61, 8.123], [4.698, 9.013, 7.528], [1.615, 8.083, 7.314], [1.34, 4.55, 14.041], [1.605, 7.383, 11.142], [4.222, 6.594, 6.808], [10.314, 5.978, 9.582], [8.036, 3.862, 11.036], [10.227, 4.294, 7.465], [6.672, 10.283, 8.842], [2.423, 7.502, 12.522], [5.201, 10.54, 12.702], [5.058, 1.201, 6.462], [9.717, 8.094, 10.975], [3.952, 9.093, 6.064], [9.74, 10.386, 9.854], [4.401, 7.62, 5.528], [2.312, 8.982, 6.105], [0.42, 6.954, 7.242], [5.364, 4.718, 11.238], [8.428, 6.353, 7.74], [2.998, 4.068, 9.652], [5.656, 6.439, 7.551], [9.241, 10.492, 12.301], [4.059, 3.789, 8.403], [3.994, 10.073, 11.704], [3.446, 3.077, 10.872], [7.271, 3.27, 9.709], [4.502, 2.638, 6.012], [7.608, 0.792, 7.943], [0.862, 3.185, 7.94], [8.03, 2.126, 8.814], [6.96, 7.497, 11.129], [4.259, 4.553, 14.648], [0.104, 6.776, 10.958], [9.959, 5.845, 7.981], [2.048, 3.235, 6.839], [9.121, 8.337, 14.319], [10.395, 0.1, 8.376], [7.033, 7.224, 9.567], [1.39, 3.783, 9.366], [3.802, 5.15, 6.207], [4.41, 9.869, 10.151], [1.763, 7.318, 13.947], [8.996, 0.065, 7.514], [9.005, 4.232, 13.466], [4.978, 3.14, 11.397], [0.916, 9.347, 8.115], [7.893, 4.807, 12.364], [5.992, 2.449, 10.349], [3.359, 8.779, 12.383], [6.688, 1.162, 6.627], [10.415, 5.818, 12.241], [2.917, 7.122, 7.723], [7.833, 6.373, 11.907], [7.636, 10.06, 18.258], [1.578, 3.859, 19.632], [7.058, 6.836, 18.426], [6.899, 0.466, 24.277], [5.91, 6.721, 16.757], [4.229, 9.514, 15.164], [8.828, 6.243, 22.637], [6.716, 8.573, 20.282], [1.608, 8.896, 16.038], [10.093, 4.202, 21.896], [5.08, 8.321, 18.101], [8.407, 2.663, 15.464], [2.736, 5.778, 14.846], [5.127, 2.747, 12.964], [1.626, 2.931, 16.199], [3.017, 1.417, 18.754], [0.405, 2.602, 20.915], [5.426, 6.043, 23.147], [9.276, 7.83, 16.938], [5.698, 2.473, 21.329], [3.959, 7.798, 20.929], [3.739, 9.634, 23.105], [9.374, 0.861, 17.981], [10.457, 6.133, 21.267], [7.765, 7.821, 21.931], [4.02, 2.639, 20.196], [1.104, 1.636, 17.61], [3.993, 10.53, 20.266], [6.811, 5.044, 24.121], [2.457, 1.999, 14.581], [0.531, 7.744, 22.401], [5.659, 10.085, 23.087], [5.672, 10.0, 19.202], [9.273, 7.82, 20.538], [7.572, 2.909, 22.187], [6.364, 6.256, 21.347], [8.708, 5.089, 20.027], [3.797, 5.466, 19.543], [2.15, 2.706, 22.022], [9.964, 9.913, 19.294], [2.903, 0.778, 21.849], [6.224, 8.113, 23.257], [0.412, 6.342, 19.3], [5.26, 6.881, 19.808], [3.958, 7.123, 15.936], [6.544, 0.498, 21.47], [4.784, 4.33, 22.124], [6.946, 9.61, 14.993], [3.672, 6.774, 23.649], [3.073, 4.276, 21.134], [5.348, 1.29, 18.442], [8.507, 8.276, 18.685], [8.707, 9.5, 22.548], [10.051, 1.034, 21.992], [7.789, 2.23, 17.384], [9.063, 2.63, 24.226], [2.512, 7.57, 18.157], [1.999, 5.869, 21.614], [4.619, 1.52, 22.673], [8.991, 10.275, 14.239], [9.446, 2.495, 19.354], [8.341, 1.158, 23.108], [8.542, 4.654, 17.334], [10.343, 9.56, 21.337], [8.465, 4.285, 23.322], [1.965, 4.987, 16.618], [1.595, 1.073, 20.177], [3.504, 2.81, 17.302], [2.622, 7.902, 22.405], [1.617, 9.833, 22.153], [5.539, 2.947, 17.294], [1.997, 5.61, 18.547], [9.392, 0.693, 16.027], [3.328, 10.255, 17.634], [6.506, 3.515, 19.307], [8.242, 3.921, 18.854], [7.754, 1.429, 14.112], [7.381, 6.707, 15.487], [9.953, 6.038, 15.021], [5.303, 1.375, 15.671], [10.286, 3.163, 15.64], [3.051, 8.656, 16.85], [6.461, 3.48, 15.432], [5.519, 10.529, 14.585], [1.603, 1.26, 13.168], [5.352, 7.287, 11.372], [0.553, 2.361, 12.469], [5.384, 4.985, 17.332]]}, "run_times": ["melt and quench of 2 cells with the learned potential PET-MAD, 64 runs (160 atoms): 2,015 to 5,347 s each on 4 vCPUs (AMD EPYC, Intel Xeon).", "r²SCAN relaxation, 128 runs (160 atoms): 120 to 696 s each on 16 vCPUs (AMD EPYC, Intel Xeon).", "HSE06 single point, 4 runs (160 atoms): 704 to 788 s each on 16 vCPUs (AMD EPYC, Intel Xeon)."]}